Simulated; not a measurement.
{"formula": "C8H14K2O12", "space_group": "P2_1/c", "property": "band gap", "method": {"name": "HSE06, without phonons or spin–orbit coupling, but for the values that name the coupling", "program": "dft"}, "notes": ["HSE06's band edges were sought on its k-mesh, at points where the ground state's bands lie at or near their edges, and where its own levels pointed to a narrower gap. So a place that symmetry doesn't fix is usually taken from those bands, and is only rough.", "Coordinates of k are in the reciprocal axes of the conventional cell."], "values": {"band_gap_eV": 6.16, "gap_type": "indirect", "valence_top_at": "zone-boundary point k = (0.5, 0, 0)", "conduction_bottom_at": "near k = (0.2, 0, −0.47)", "least_direct_gap_eV": 6.22, "least_direct_gap_at": "zone-boundary point k = (0.5, 0, 0)", "band_gap_with_spin_orbit_eV": 6.16}, "structure": {"cell": {"a": 8.301, "b": 13.498, "c": 6.303, "beta": 103.44}, "sites": [["K", "4e", 0.0398, 0.1494, 0.3837], ["H", "4e", 0.0261, 0.0823, 0.8543], ["H", "4e", 0.1539, 0.5612, 0.7764], ["H", "4e", 0.2497, 0.6886, 0.582], ["H", "4e", 0.2608, 0.7251, 0.9285], ["H", "4e", 0.265, 0.5156, 0.4862], ["H", "4e", 0.4141, 0.2287, 0.524], ["H", "4e", 0.4153, 0.5577, 0.2205], ["C", "4e", 0.3275, 0.137, 0.0096], ["C", "4e", 0.3742, 0.0303, 0.9966], ["C", "4e", 0.4749, 0.0034, 0.8231], ["C", "4e", 0.4988, 0.5867, 0.8255], ["O", "4e", 0.0384, 0.5433, 0.7658], ["O", "4e", 0.182, 0.7287, 0.4672], ["O", "4e", 0.1866, 0.1647, 0.013], ["O", "4e", 0.3545, 0.6158, 0.8238], ["O", "4e", 0.3714, 0.1234, 0.5545], ["O", "4e", 0.4513, 0.198, 0.0192]], "relaxed_in": "r²SCAN+rVV10", "starting_structure": "a measured one from the Crystallography Open Database"}, "ground_state": {"method": "r²SCAN+rVV10", "program": "dft", "energy_above_hull_meV_per_atom": 100, "band_gap_eV": 4.85, "magnetic_order": "none"}, "notes_on_the_results": {"notes": ["Spin–orbit coupling doesn't change the gap in r²SCAN on this structure, and so is taken not to change HSE06's."], "on_the_method": {"known_error": "In our tests on 19 crystals other than halides to which it gave over 6 eV, HSE06 missed the measured gap, mostly an edge of absorption, by 0.65 eV on average, and was usually too narrow."}}, "run_times": {"this_property": ["HSE06 single point with band energies (72 atoms, 8 k-points, bands at 5 k-points): 31 s on 32 vCPUs (AMD EPYC).", "r²SCAN single point, 2 runs (72 atoms): 9 s (20 k-points) and 23 s (60 k-points) on 16 vCPUs (AMD EPYC).", "r²SCAN single point with band energies, 2 runs (72 atoms, 20 k-points): 25 s (bands at 36 k-points) and 38 s (bands at 82 k-points) on 16 vCPUs (AMD EPYC).", "r²SCAN+SOC single point with band energies (72 atoms, 20 k-points, with a search for the band edges over many further k-points): 41 s on 16 vCPUs (AMD EPYC).", "Together these used 53 vCPU-minutes.", "Of these, the runs added for a study of the band edges with spin–orbit coupling (methods run: r²SCAN, r²SCAN+SOC) used 36 vCPU-minutes.", "A calculation may also rest on runs that weren't added for it."]}}